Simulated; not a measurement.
{"material": "Al0.67Sc0.33N with Ga on 16.7% of the cation sites, stress-free", "series": ["Wurtzites with 8 Ga on cation sites, in a cell of 48 formula units, stress-free: the host changes", "Al0.67Sc0.33N with 8 X on cation sites, in a cell of 48 formula units, stress-free: the element X changes", "Al0.67Sc0.33N with n Ga on cation sites, in a cell of 48 formula units, stress-free: the number n changes"], "method": "Plane-wave PAW DFT in our DFT code, with static nuclei, in a neutral periodic cell of 48 formula units, Al24Sc16Ga8N48. Structures were searched with the learned potential PET-MAD, which also proposed the steps, and relaxed on r²SCAN+rVV10's forces at the k-point (¼, ¼, ¼). Values in r²SCAN, PBEsol and LDA are each relaxed again in that functional, on its own lattice, and HSE06's are single points on the r²SCAN+rVV10 structures. Energies, gaps and charges are taken on four k-points that include Γ, after a search for lower electronic states, which also tries spin in the main method, and in the others if the gap is narrow. A gap is between the last filled and the first empty level there, a defect's included. The smooth cutoff is centred at 570 eV, or 510 eV in HSE06. The cell's size and c/a are free, and it keeps its hexagonal or cubic shape. The cations are in one fixed quasi-random arrangement. Coordinations are Hoppe's effective ones, with their weighted bond lengths. The layered structure is the wurtzite's own cell, relaxed with each column's mean buckling held at zero, so it needn't be a minimum. Rock salt and zinc blende have a quasi-random arrangement of their own. Two cells' levels are lined up by the mean electrostatic potential at their N atoms. There is no vibrational, surface or interface energy.", "known_errors": ["The checks against measurements give mean differences, for r²SCAN+rVV10 unless another method is named. Our marks were set beforehand. A value's is in brackets, and changes between compositions or stresses have to be within 50% of their size, with 80% going the right way.", "The lattice constant a, against AlScN and GaScN films: 0.8% off on 13 values (mark 1%); the changes are 31% off; 9 of 9 go the right way. This met our marks.", "The ratio c/a, against AlScN, AlBN, GaScN and ZnMgO films: 0.9% off on 20 values (mark 1.5%); the changes are 33% off; 12 of 12 go the right way. This met our marks.", "The HSE06 gap, against AlScN, AlBN, AlYN and ZnMgO films: 12% off on 13 values (mark 10%); the changes are 39% off; 7 of 8 go the right way. This missed our marks.", "The dopant's share past which rock salt is lower than wurtzite, against where it first appears in films: 33% off on 4 values (mark 25%). This missed our marks. It's 49% against 35 to 40% in AlScN, 37% against 58% in ZnMgO, and 19% against 30% in AlCrN.", "Other dopants weren't checked, nor the effects of vacancies or strain.", "VASP's r²SCAN+rVV10 differs by 1% on 7 energies (of 339 meV per formula unit on average).", "In undoped crystals, on 33 energies (of 350 meV per formula unit on average), the differences from the RPA are 3% for r²SCAN+rVV10, 5% for r²SCAN, 9% for PBEsol, 6% for LDA and 4% for HSE06.", "A doped cell's stress-free phases are searched twice, the second time harder. So a lower form may remain.", "Another quasi-random arrangement of the dopants changed 36 energies between phases by 5% on average, and 27 meV per formula unit at most."], "energy_over_the_wurtzite_phase_meV_per_formula_unit": {"layered hexagonal (held flat)": {"r²SCAN+rVV10": 120.1, "r²SCAN": 131.3, "PBEsol": 87.7, "LDA": 80.3, "HSE06": 121.2, "methods_agree_on_the_sign": "yes"}, "rock salt": {"r²SCAN+rVV10": 175.6, "r²SCAN": 223.7, "PBEsol": 111.8, "LDA": 92.2, "HSE06": 195.4, "methods_agree_on_the_sign": "yes"}, "zinc blende": {"r²SCAN+rVV10": 93.2, "r²SCAN": 92.0, "PBEsol": 87.2, "LDA": 90.3, "HSE06": 96.7, "methods_agree_on_the_sign": "yes"}}, "lowest_of_these": {"r²SCAN+rVV10": "wurtzite", "r²SCAN": "wurtzite", "PBEsol": "wurtzite", "LDA": "wurtzite", "HSE06": "wurtzite"}, "changes": {"from": "AlN with Sc on 33.3% of the cation sites, stress-free", "the layered hexagonal (held flat) phase's energy over the wurtzite phase's, in meV per formula unit": {"r²SCAN+rVV10": 44.5, "r²SCAN": 45.0, "PBEsol": 47.0, "LDA": 49.3, "HSE06": 47.1, "methods_agree_on_the_sign": "yes"}, "the rock salt phase's energy over the wurtzite phase's, in meV per formula unit": {"r²SCAN+rVV10": 73.7, "r²SCAN": 76.3, "PBEsol": 85.4, "LDA": 88.9, "HSE06": 86.4, "methods_agree_on_the_sign": "yes"}, "the zinc blende phase's energy over the wurtzite phase's, in meV per formula unit": {"r²SCAN+rVV10": -10.4, "r²SCAN": -10.1, "PBEsol": -11.7, "LDA": -12.9, "HSE06": -10.2, "methods_agree_on_the_sign": "yes"}, "the wurtzite phase's gap, in eV": {"r²SCAN+rVV10": 0.0, "r²SCAN": 0.0, "PBEsol": 0.04, "LDA": 0.05, "HSE06": 0.0, "methods_agree_on_the_sign": "too close to tell"}, "the wurtzite phase's last filled and first empty levels, in eV": {"HSE06": [0.17, 0.17]}}, "phases": {"wurtzite": {"search": "PET-MAD relaxed 51 starts, of which 51 kept this phase, and r²SCAN+rVV10 refined 2.", "r²SCAN+rVV10": {"a_A": 3.27, "c_A": 5.049, "c_over_a": 1.544, "mean_u": 0.3924, "least_and_most_buckling_of_a_column_A": [0.36, 0.65], "volume_per_cation_site_A3": 23.37, "by_element": {"Al": {"coordination": 4.0, "bond_A": 1.905, "bader_charge_e": 2.49}, "Sc": {"coordination": 4.0, "bond_A": 2.075, "bader_charge_e": 1.88}, "Ga": {"coordination": 4.0, "bond_A": 1.964, "bader_charge_e": 1.64}, "N": {"coordination": 3.8, "bond_A": 1.956, "bader_charge_e": -2.15}}}, "r²SCAN": {"a_A": 3.273, "c_A": 5.067}, "PBEsol": {"a_A": 3.273, "c_A": 5.04}, "LDA": {"a_A": 3.249, "c_A": 4.985}, "gap_eV": {"r²SCAN+rVV10": 3.7, "r²SCAN": 3.75, "PBEsol": 3.23, "LDA": 3.19, "HSE06": 4.58}}, "layered hexagonal (held flat)": {"r²SCAN+rVV10": {"a_A": 3.434, "c_A": 4.346, "c_over_a": 1.265, "mean_u": 0.5, "least_and_most_buckling_of_a_column_A": [0.0, 0.0], "volume_per_cation_site_A3": 22.19, "by_element": {"Al": {"coordination": 4.4, "bond_A": 1.973, "bader_charge_e": 2.51}, "Sc": {"coordination": 4.8, "bond_A": 2.113, "bader_charge_e": 1.88}, "Ga": {"coordination": 4.5, "bond_A": 2.016, "bader_charge_e": 1.69}, "N": {"coordination": 4.5, "bond_A": 2.021, "bader_charge_e": -2.16}}}, "r²SCAN": {"a_A": 3.439, "c_A": 4.354}, "PBEsol": {"a_A": 3.44, "c_A": 4.332}, "LDA": {"a_A": 3.413, "c_A": 4.29}, "gap_eV": {"r²SCAN+rVV10": 2.02, "r²SCAN": 2.03, "PBEsol": 1.62, "LDA": 1.58, "HSE06": 2.85}, "last_filled_and_first_empty_levels'_shifts_from_the_wurtzite_phase_eV": {"HSE06": [1.23, -0.49]}}, "rock salt": {"search": "PET-MAD relaxed 51 starts, of which 51 kept this phase, and r²SCAN+rVV10 refined 2.", "r²SCAN+rVV10": {"a_A": 4.239, "volume_per_cation_site_A3": 19.04, "by_element": {"Al": {"coordination": 5.9, "bond_A": 2.072, "bader_charge_e": 2.52}, "Sc": {"coordination": 5.9, "bond_A": 2.17, "bader_charge_e": 1.9}, "Ga": {"coordination": 5.8, "bond_A": 2.117, "bader_charge_e": 1.71}, "N": {"coordination": 5.8, "bond_A": 2.108, "bader_charge_e": -2.18}}}, "r²SCAN": {"a_A": 4.246}, "PBEsol": {"a_A": 4.238}, "LDA": {"a_A": 4.202}, "gap_eV": {"r²SCAN+rVV10": 1.88, "r²SCAN": 1.9, "PBEsol": 1.41, "LDA": 1.34, "HSE06": 2.68}, "last_filled_and_first_empty_levels'_shifts_from_the_wurtzite_phase_eV": {"HSE06": [0.99, -0.9]}}, "zinc blende": {"search": "PET-MAD relaxed 51 starts, of which 51 kept this phase, and r²SCAN+rVV10 refined 2.", "r²SCAN+rVV10": {"a_A": 4.551, "volume_per_cation_site_A3": 23.57, "by_element": {"Al": {"coordination": 4.0, "bond_A": 1.911, "bader_charge_e": 2.48}, "Sc": {"coordination": 4.0, "bond_A": 2.072, "bader_charge_e": 1.87}, "Ga": {"coordination": 4.0, "bond_A": 1.962, "bader_charge_e": 1.6}, "N": {"coordination": 3.8, "bond_A": 1.96, "bader_charge_e": -2.13}}}, "r²SCAN": {"a_A": 4.559}, "PBEsol": {"a_A": 4.553}, "LDA": {"a_A": 4.514}, "gap_eV": {"r²SCAN+rVV10": 3.31, "r²SCAN": 3.34, "PBEsol": 2.85, "LDA": 2.85, "HSE06": 4.09}, "last_filled_and_first_empty_levels'_shifts_from_the_wurtzite_phase_eV": {"HSE06": [-0.18, -0.67]}}}, "r²SCAN+rVV10_structure_of_the_wurtzite_phase": {"cell_A": [[9.809, 0.0, 0.0], [0.0, 11.327, 0.0], [0.0, 0.0, 10.098]], "fractional_positions": {"Al": "0.9994 0.0096 0.0009; 0.1660 0.2429 0.0023; 0.9974 0.1598 0.2503; 0.9943 0.0070 0.5035; 0.9943 0.1677 0.7535; 0.1578 0.9258 0.2560; 0.9909 0.4951 0.5092; 0.9965 0.6701 0.7463; 0.1596 0.9211 0.7501; 0.3333 0.1676 0.2601; 0.5055 0.4071 0.2603; 0.5105 0.2488 0.4997; 0.3394 0.4962 0.0098; 0.5003 0.7481 0.0005; 0.5089 0.9199 0.2568; 0.5115 0.7501 0.5043; 0.5040 0.9129 0.7474; 0.8333 0.2440 0.0008; 0.6695 0.1614 0.2566; 0.8324 0.2484 0.5035; 0.6735 0.1640 0.7484; 0.8367 0.9227 0.2552; 0.6755 0.5002 0.5032; 0.8394 0.9232 0.7489", "Sc": "0.1613 0.4103 0.2385; 0.9976 0.4969 0.9836; 0.1604 0.7556 0.9998; 0.1587 0.7546 0.4929; 0.3327 0.9981 0.0038; 0.5014 0.2522 0.0016; 0.3364 0.9982 0.4854; 0.3304 0.1639 0.7363; 0.5055 0.4166 0.7406; 0.3383 0.6720 0.2419; 0.3319 0.4958 0.4876; 0.3336 0.6692 0.7491; 0.6691 0.9997 0.9942; 0.8319 0.4106 0.2478; 0.8337 0.7567 0.9914; 0.6692 0.6689 0.2461", "Ga": "0.1539 0.2524 0.5010; 0.1639 0.4135 0.7564; 0.9940 0.6718 0.2572; 0.6728 0.9996 0.5046; 0.8313 0.4113 0.7514; 0.6608 0.4970 0.0024; 0.8292 0.7521 0.5059; 0.6720 0.6692 0.7531", "N": "0.9978 0.0019 0.1910; 0.1652 0.2297 0.1916; 0.9903 0.1657 0.4397; 0.1452 0.4159 0.4433; 0.9993 0.0069 0.6915; 0.1475 0.2523 0.6941; 0.9994 0.1717 0.9429; 0.1819 0.4068 0.9579; 0.9949 0.5127 0.1866; 0.1576 0.7634 0.2109; 0.9850 0.6550 0.4516; 0.1481 0.9299 0.4407; 0.9980 0.5028 0.7027; 0.1535 0.7585 0.7025; 0.9985 0.6674 0.9300; 0.1537 0.9293 0.9384; 0.3361 0.0006 0.2215; 0.5022 0.2435 0.2106; 0.3353 0.1827 0.4515; 0.5191 0.4105 0.4506; 0.3334 0.9834 0.6956; 0.5160 0.2403 0.6878; 0.3257 0.1689 0.9420; 0.4950 0.4244 0.9443; 0.3473 0.4888 0.2040; 0.5048 0.7678 0.1854; 0.3467 0.6764 0.4512; 0.5180 0.9078 0.4429; 0.3224 0.4954 0.6914; 0.5132 0.7545 0.6905; 0.3393 0.6595 0.9647; 0.4993 0.9026 0.9338; 0.6696 0.0011 0.2034; 0.8332 0.2331 0.1892; 0.6713 0.1666 0.4451; 0.8327 0.4118 0.4559; 0.6700 0.9991 0.7017; 0.8339 0.2444 0.6916; 0.6761 0.1713 0.9346; 0.8195 0.4042 0.9473; 0.6547 0.4912 0.1954; 0.8408 0.7650 0.1971; 0.6670 0.6629 0.4517; 0.8393 0.9194 0.4455; 0.6808 0.5078 0.6896; 0.8372 0.7582 0.7024; 0.6568 0.6624 0.9491; 0.8483 0.9298 0.9341"}}, "run_times": ["one phase's search with PET-MAD, and its r²SCAN+rVV10 relaxations in our DFT code, 2 runs (96 atoms): 183 to 266 s each on 4 vCPUs (AMD EPYC).", "one phase's search with PET-MAD, and its r²SCAN+rVV10 relaxations in our DFT code, 4 runs (96 atoms): 150 to 196 s each on 8 vCPUs (AMD EPYC).", "one route's r²SCAN+rVV10 relaxations and elastic bands in our DFT code, with starts and steps from PET-MAD (96 atoms): 747 s on 8 vCPUs (AMD EPYC).", "r²SCAN+rVV10 single points in our DFT code, with a search for lower electronic states and Bader charges (96 atoms): 454 s on 16 vCPUs (AMD EPYC).", "the phases, bands and saddle relaxed again in r²SCAN, in our DFT code, with steps from PET-MAD (96 atoms): 663 s on 8 vCPUs (AMD EPYC).", "r²SCAN single points in our DFT code, with a search for lower electronic states (96 atoms): 249 s on 16 vCPUs (AMD EPYC).", "the phases, bands and saddle relaxed again in PBEsol, in our DFT code, with steps from PET-MAD (96 atoms): 407 s on 8 vCPUs (AMD EPYC).", "PBEsol single points in our DFT code, with a search for lower electronic states (96 atoms): 56 s on 16 vCPUs (AMD EPYC).", "the phases, bands and saddle relaxed again in LDA, in our DFT code, with steps from PET-MAD (96 atoms): 453 s on 8 vCPUs (AMD EPYC).", "LDA single points in our DFT code, with a search for lower electronic states (96 atoms): 64 s on 16 vCPUs (AMD EPYC).", "HSE06 single points in our DFT code, with a search for lower electronic states (96 atoms): 49 s on one H200."]}